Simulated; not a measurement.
{"formula": "Rb2OsF6", "space_group": "I4/mmm", "property": "effective masses", "method": {"name": "r²SCAN without spin–orbit coupling or phonons, as the bare bands' conductivity masses, averaged over each edge's carriers at 300 K", "program": "The DFT code and BoltzTraP2 26.3.1"}, "notes": ["A carrier's mass is the harmonic mean over directions.", "The distance to the next band is the least at one k-point, among the states within 0.1 eV of the edge.", "The moments are held in their order, which a real crystal may have lost at 300 K. Another order, even of nearly the same energy, can halve or double a heavy mass.", "Values are capped at 50 mₑ. A heavier mass is only rough, and the interpolation's noise can make it far too light.", "The remaining notes are on the crystal's structure and ground state.", "With spin–orbit coupling a gap in r²SCAN is usually too narrow, so it needn't be nearer the real one than the gap without.", "The magnetic orders were compared without spin–orbit coupling, which is strong on Os, and can change which is lowest.", "r²SCAN can choose the wrong magnetic order, or give one to a crystal that really has none."], "caution": "Some of these results are doubtful; see the notes after them.", "structure": {"cell": {"a": 6.23, "c": 8.204}, "sites": [["Rb", "4d", 0, 0.5, 0.25], ["Os", "2a", 0, 0, 0], ["F", "4e", 0, 0, 0.2324], ["F", "8h", 0.2239, 0.2239, 0]], "relaxed_in": "r²SCAN", "starting_structure": "a calculated one from the Alexandria database"}, "values": {"electron_mass_mₑ": "over 50", "electron_masses_by_direction_mₑ": {"in the ab plane": "over 50", "along c": "over 50"}, "electron_density_of_states_mass_mₑ": "over 50", "distance_to_the_next_conduction_band_of_its_spin_eV": 0.0, "hole_mass_mₑ": 18, "hole_masses_by_direction_mₑ": {"in the ab plane": 12, "along c": "over 50"}, "hole_density_of_states_mass_mₑ": 12, "effective_density_of_valence_states_at_300_K_per_cm3": 1.1e+21, "distance_to_the_next_valence_band_of_its_spin_eV": 0.62}, "ground_state": {"method": "r²SCAN", "program": "dft", "energy_above_hull_meV_per_atom": 21, "magnetic_order": "antiferromagnetic"}, "notes_on_the_results": {"notes": ["Spin–orbit coupling, which is left out, takes much of r²SCAN's gap, so the real masses may be far from these, and even several times lighter.", "Electrons: 870 mₑ in the ab plane and 700 along c, with a harmonic mean of 810. Their density-of-states mass, with all bands and valleys, is 51 mₑ. At the edge's own wavevector, the next band of its spin lies 0.01 eV higher. Among the states within 0.1 eV of the edge, that vertical distance falls to zero.", "Holes: 11.9 mₑ in the ab plane and 65000 along c, with a harmonic mean of 17.8. Their density-of-states mass, with all bands and valleys, is 12.2 mₑ. At the edge's own wavevector, the next band of its spin lies 0.62 eV lower. Among the states within 0.1 eV of the edge, that vertical distance is no smaller.", "The gap of these bands, 0.77 eV, is well under HSE06's, 2.34, so their edges may be other states than the real ones, or have other shapes.", "The magnetic cell is twice as large as the crystal's primitive cell. That folds the bands, so the next band can be the same one, brought from another wavevector.", "The remaining notes are on the crystal's structure and ground state.", "The crystal's relaxation began in space group Fm-3m with 9 atoms in the primitive cell, and didn't keep that symmetry.", "The crystal lies 21 meV per atom above another structure of this formula, one built by analogy with a form of Rb₂ReF₆, in space group P-3m1.", "Without a U, the gap in r²SCAN of a compound with moments on an open d shell can be several times too narrow.", "By the formula's charges, its Os has four 5d electrons, and in an octahedron spin–orbit coupling usually leaves such an ion with no moment (J = 0). So the real crystal may well have no moments on Os, and no order of them. In our tests K₂OsBr₆ and Ba₂YIrO₆ kept their moments even with the coupling, though both are really non-magnetic (Warzanowski et al., doi:10.1103/PhysRevB.108.125120, 2023; and Hammerath et al., arXiv:1707.06027, 2017)."], "on_the_method": {"known_error": "We have no test on magnets or on bands as narrow as its electrons' and holes', whose masses depend strongly on the functional, and whose real carriers often hop as small polarons."}}, "run_times": {"this_property": ["r²SCAN single point with band energies, 4 runs (18 atoms, 108 k-points, spin-polarised): from 12 s (bands at 30 k-points) to 58 s (bands at 320 k-points) on 16 vCPUs (Intel Xeon), summing to 2.4 min.", "BoltzTraP2, band interpolation and Boltzmann transport (18 atoms, 6 bands, 35 irreducible k-points): 4 s on 4 vCPUs (AMD EPYC).", "Together these used 38 vCPU-minutes."]}}